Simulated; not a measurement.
{"formula": "Rb2Zr6O13", "space_group": "C2/m", "property": "relaxed structure and formation energy", "method": {"name": "r²SCAN", "program": "dft", "known_error": "On oxides and halides in our tests, it missed measured formation enthalpies by 0.07 eV per atom and volumes by 1% on average. Its competing phases and elements may have used any of our builds. Put on one zero, their energies agreed within 0.13 meV per atom in nine of ten, but about one magnetic run in fifty ended in another state."}, "notes": ["A learned potential took the relaxation's first steps, and DFT finished it. No distortion of lower symmetry was looked for, except any that an order of spins or orbitals brings, so the crystal may be unstable against one.", "The hull is built from a list of measured and predicted phases of these elements, in the same method. Most of those were relaxed by a learned potential and then loosely by DFT, which in a few left the potential's cell as it was.", "In our tests the cohesive energies of 22 transition metals missed by 0.4 eV per atom on average, and a compound carries its elements' errors in proportion.", "A label such as Zr1 counts that element's sites, in the structure's order.", "The formation energy is relative to bcc Rb, ω-Zr (lower in r²SCAN than its usual form) and O₂ molecules.", "Our list of phases has no other structure of this formula, so none was compared.", "The gap in r²SCAN is typically 20 to 30% too narrow, by our tests."], "values": {"formation_energy_eV_per_atom": -3.432, "energy_above_hull_meV_per_atom": 15, "cohesive_energy_eV_per_atom": 6.89, "band_gap_eV": 4.97, "gap_is_direct": false, "least_direct_gap_eV": 4.98, "density_g_per_cm3": 4.61, "volume_Å3_per_atom": 15.9, "magnetic_order": "none", "dimensions_of_bonding": 3, "is_polar": false, "nearest_neighbours_Å": {"Zr–O": 1.93, "Rb–O": 2.88}, "neighbours": {"Rb": "8 O at 2.88 to 3.36 Å [3 more O at 3.68 to 3.76 Å]", "Zr1, Zr2 and Zr3": "6 O at 1.93 to 2.41 Å [ZrO₆ octahedron, uneven bonds, angles 75 to 111°]", "O1": "2 Zr at 2.00 Å (180° apart) and 4 Rb at 3.36 Å", "O2 and O3": "2 Zr at 1.95 to 2.12 Å (111 to 113° apart) and 2 Rb at 2.88 to 2.99 Å", "O4": "2 Zr at 1.93 and 2.07 Å (168° apart) and 2 Rb at 3.14 Å", "O5 and O6": "4 Zr at 2.10 to 2.41 Å", "O7": "3 Zr (2 at 2.09 and 1 at 2.19 Å)"}, "shortest_distances_of_other_pairs_Å": {"Zr–Zr": 3.36, "Rb–Zr": 3.76}, "lowest_mixture_of_other_formulas": [{"formula": "ZrO2", "space_group": "P2_1/c", "share_of_atoms": 0.5, "formation_energy_eV_per_atom": -3.742, "structure_is_from": "the Materials Project"}, {"formula": "Rb4Zr5O12", "space_group": "P-3m1", "share_of_atoms": 0.5, "formation_energy_eV_per_atom": -3.152, "structure_is_by_analogy": true}], "energy_above_that_mixture_meV_per_atom": 15}, "structure": {"cell": {"a": 17.059, "b": 4.022, "c": 9.856, "beta": 99.17}, "sites": [["Rb", "4i", 0.4562, 0, 0.2507], ["Zr", "4i", 0.1131, 0, 0.093], ["Zr", "4i", 0.1706, 0, 0.4349], ["Zr", "4i", 0.2319, 0, 0.7767], ["O", "2a", 0, 0, 0], ["O", "4i", 0.0783, 0, 0.2899], ["O", "4i", 0.1376, 0, 0.6185], ["O", "4i", 0.1639, 0, 0.9161], ["O", "4i", 0.2357, 0, 0.2429], ["O", "4i", 0.293, 0, 0.5731], ["O", "4i", 0.3545, 0, 0.8832]], "relaxed_in": "r²SCAN", "before_relaxation": {"source": "a guess, made by putting other elements into another crystal's structure, and relaxing or resizing it with learned potentials", "space_group": "C2/m", "cell": {"a": 17.105, "b": 4.019, "c": 9.858, "beta": 99.61}, "sites": [["Rb", "4i", 0.4561, 0, 0.2495], ["Zr", "4i", 0.1132, 0, 0.0928], ["Zr", "4i", 0.1707, 0, 0.4346], ["Zr", "4i", 0.2315, 0, 0.7771], ["O", "2a", 0, 0, 0], ["O", "4i", 0.0783, 0, 0.2884], ["O", "4i", 0.1378, 0, 0.6181], ["O", "4i", 0.1641, 0, 0.9164], ["O", "4i", 0.236, 0, 0.2435], ["O", "4i", 0.2931, 0, 0.5728], ["O", "4i", 0.3544, 0, 0.8829]]}}, "notes_on_the_results": {"notes": ["Through its 6 O, Zr1 shares edges with 3 Zr, and corners with 4 Zr (Zr–O–Zr 149 to 180°). Through its 6 O, Zr2 shares edges with 6 Zr, and corners with 2 Zr (Zr–O–Zr 145°). Through its 6 O, Zr3 shares edges with 5 Zr, and corners with 3 Zr (Zr–O–Zr 146 to 168°). That count leaves out Rb.", "The relaxed crystal is itself among the listed phases, one built by analogy with a form of Rb₂Ti₆O₁₃.", "No moments survive from a start with parallel spins.", "The band gap is indirect, from the zone-boundary point k = (0.5, 0.5, 0) to the zone-boundary point k = (0.5, 0.5, −0.5). The least direct gap lies at the zone-boundary point k = (0.5, 0.5, −0.5). Here k is in the reciprocal axes of the conventional cell."]}, "run_times": {"relaxation_and_ground_state": ["The learned potential PET-MAD, first guess at the structure, which DFT may not use (21 atoms): 12 s on 4 vCPUs (AMD EPYC).", "r²SCAN single point (21 atoms, 36 k-points, spin-polarised): 17 s on 4 vCPUs (AMD EPYC).", "r²SCAN single point (21 atoms, 120 k-points): 16 s on 16 vCPUs (Intel Xeon).", "r²SCAN relaxation (21 atoms, 36 k-points, 5 steps): 8 s on 16 vCPUs (Intel Xeon).", "r²SCAN single point with band energies, 2 runs (21 atoms, 36 k-points): 11 s (bands at 60 k-points) and 22 s (bands at 66 k-points) on 16 vCPUs (Intel Xeon).", "Together these used 17 vCPU-minutes."]}}